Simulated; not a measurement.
{"material": "amorphous SiO₂/largely crystalline HfO₂ with an oxide layer of Ba", "family": "dipole layers between amorphous silica and largely crystalline hafnia", "design": {"dopant": "Ba", "codopant": null, "share": 50}, "added_cations_1e14_per_cm2": {"Ba": 7.26}, "method": "Learned potentials made this structure. NEP89 quenched the two films, and PET-MAD relaxed them, and then, with every mass set to 25 u, melted the middle of the stack at 5000 K, held it at 3200 K for 4.5 ps, cooled it to 1400 K in 9 ps and then to 100 K, and relaxed it. r²SCAN at 500 eV (PAW, Γ point, dipole correction) then relaxed it for up to 12 steps, towards 0.12 eV/Å. Atoms tagged 0 stayed where the potentials put them, and those tagged 2 moved as one body. The undoped stacks' and crystalline oxides' values were calculated beforehand in the DFT code, with the same PAW files. A threshold shift is the vacuum step of a blank, which is the same stack with a layer of HfO₂, less this stack's.", "check_against_measurements": "This method missed its check: for six elements, differences between mean shifts were 0.32 V off, where 0.25 was allowed and predicting no change gives 0.44. That supports a large change's direction, and not its size. The other quantities are unchecked. No measured shift was compared for Ba.", "limits": "There is no silicon channel, gate metal or fixed charge, and the layer was put at the interface by hand. The potentials have no explicit long-range electrostatics. PET-MAD's energies favour large dipoles more than r²SCAN's do, so it probably exaggerates differences between layers. The slab's free faces can set its gap. The melt's height is fixed by an assumed volume for each oxide, which the added thickness mostly repeats.", "note": "This is one small glass. Its step scatters from glass to glass by 0.6 to 1.2 V, depending on the layer, so only the mean of many is a prediction. A state's shares are as the DFT code divides it among the atoms, and another division would give other shares.", "zero_of_the_shifts": "The blank only adds HfO₂ to HfO₂, which should shift nothing, yet its vacuum step lies 0.26 ± 0.05 V from that of the stack with no layer, for an unknown cause. So the zero of these shifts is unsure by about that much, and those from the blank were mostly more negative than the measured ones.", "threshold_shift_of_all_cells_V": {"mean": -1.329, "standard_error": 0.079, "cells": 126, "mean_from_the_stack_with_no_layer": -1.066}, "r2SCAN": {"vacuum_step_hafnia_less_silica_eV": -1.778, "slab_gap_eV": 3.287, "highest_filled_state_shares": {"Si": 0.05, "O": 0.93, "Hf": 0.0, "Ba": 0.02}, "lowest_empty_state_shares": {"Si": 0.0, "O": 0.39, "Hf": 0.61, "Ba": 0.0}, "threshold_shift_V": 0.53, "largest_force_left_eV_per_angstrom": 0.072, "dopants": {"Ba": {"effective_coordination_number": 5.49, "oxygen_bond_angstrom": 2.704, "share_of_its_oxygens_on_Si": 0.61, "share_of_its_oxygens_on_Hf": 0.58}}, "Si_O_Si_bridges": 39, "oxygens_on_one_Si": 18, "O_O_bonds": 0}, "structure_from_the_learned_potentials": {"cell_angstrom": [10.5, 10.5, 30.0], "elements": "Si O O O O O O Si O Si O O Si O Si Si O O O O O O O Si O Si Si Si O Si O O Si O Si O O O Si Si O O O O O O Si Si O O O O O O Si Si O O O O O Si Si O O O O Si O Si O Si Hf O O Hf O O Hf Hf Hf O O Hf O O Hf O O O O O O Hf Hf O O Hf O O O O O O O O Hf O O Hf O O Hf Hf O O Hf O O O O O O Hf O Hf O O O Hf O O O Hf Hf Hf Hf O O O O O Hf Hf O O Ba Ba O O Ba O O Ba Ba O Ba Ba O Ba", "tags": "1110101010101110100110010101011000111110100101100001110011010011010000012111122211122211212122121112111211122212212212112221211112122121212122221111111111111111", "positions_angstrom": [[7.009, 7.646, 14.943], [3.945, 8.134, 10.274], [1.291, 5.42, 15.276], [4.388, 4.452, 6.294], [3.978, 4.826, 14.975], [7.135, 4.186, 6.226], [4.489, 1.75, 12.195], [8.097, 5.47, 6.602], [7.274, 3.381, 12.581], [2.338, 1.19, 6.038], [5.907, 1.15, 10.028], [5.652, 2.505, 7.671], [5.326, 7.391, 9.936], [5.203, 5.955, 10.567], [10.449, 2.242, 17.279], [0.326, 8.301, 8.663], [10.316, 10.332, 12.999], [5.387, 7.601, 8.271], [7.51, 8.94, 7.205], [8.514, 1.267, 11.444], [3.057, 7.298, 14.842], [2.685, 3.723, 8.006], [7.8, 0.941, 7.795], [0.629, 4.008, 10.906], [9.202, 10.196, 5.649], [8.233, 2.873, 11.414], [0.176, 9.542, 5.981], [2.794, 5.82, 15.566], [9.549, 5.746, 5.901], [4.391, 1.24, 10.678], [9.009, 7.351, 11.93], [5.148, 8.707, 6.009], [6.307, 1.23, 8.443], [0.181, 9.492, 7.595], [2.718, 9.01, 10.747], [6.82, 7.242, 13.344], [9.503, 7.889, 9.522], [6.581, 8.166, 10.76], [7.404, 4.775, 9.285], [5.132, 10.328, 6.266], [8.529, 7.64, 15.457], [1.743, 5.409, 6.066], [5.978, 4.854, 8.508], [0.058, 5.579, 10.491], [0.517, 6.892, 7.873], [3.566, 2.234, 9.704], [7.497, 8.072, 12.096], [0.481, 6.482, 6.299], [0.49, 7.967, 5.513], [2.345, 2.781, 5.58], [3.814, 0.568, 5.72], [7.861, 5.804, 10.441], [1.499, 8.732, 9.68], [1.807, 4.274, 11.939], [2.765, 4.144, 6.436], [6.256, 7.944, 6.941], [9.764, 3.477, 11.682], [7.779, 9.572, 12.622], [8.501, 5.274, 8.177], [7.7, 3.296, 9.899], [6.557, 0.323, 5.603], [7.849, 10.387, 6.534], [8.818, 0.342, 12.745], [3.288, 0.036, 10.678], [1.267, 0.123, 5.408], [1.007, 2.879, 9.728], [5.297, 0.058, 7.891], [2.272, 2.344, 8.751], [1.971, 1.234, 7.622], [5.749, 4.013, 7.117], [7.004, 6.656, 6.322], [9.274, 6.598, 10.479], [9.94, 2.151, 24.156], [3.864, 2.684, 19.962], [4.837, 0.162, 20.008], [0.44, 5.881, 20.459], [7.12, 7.323, 20.904], [3.543, 3.9, 24.583], [2.1, 7.399, 23.061], [4.691, 5.648, 24.149], [2.851, 4.038, 18.88], [2.017, 7.375, 20.931], [9.239, 5.192, 19.701], [9.939, 5.651, 24.165], [5.94, 5.649, 22.564], [5.982, 0.398, 24.53], [0.629, 1.996, 20.495], [9.231, 2.47, 20.024], [8.791, 7.402, 24.592], [4.777, 7.678, 19.998], [8.794, 0.407, 24.591], [1.917, 0.462, 20.917], [8.792, 3.899, 24.586], [4.689, 9.146, 24.155], [0.875, 9.111, 20.434], [0.69, 9.144, 22.58], [6.265, 9.112, 15.123], [5.333, 4.75, 16.535], [6.868, 2.043, 18.868], [0.734, 3.902, 24.529], [4.008, 5.401, 19.729], [4.172, 8.596, 17.583], [6.591, 5.252, 18.48], [3.218, 9.147, 22.767], [10.005, 0.105, 20.293], [10.048, 7.671, 20.096], [3.128, 7.296, 18.836], [8.47, 2.152, 22.767], [0.734, 0.401, 24.529], [7.356, 7.401, 23.058], [3.392, 6.04, 17.121], [3.542, 7.399, 24.582], [9.941, 9.15, 24.167], [5.849, 5.797, 20.396], [8.469, 9.153, 22.78], [3.214, 5.649, 22.766], [8.074, 3.788, 18.986], [0.697, 2.15, 22.574], [1.506, 3.876, 20.793], [6.78, 3.923, 20.812], [0.688, 5.654, 22.578], [3.221, 2.148, 22.773], [5.983, 3.906, 24.53], [5.595, 1.971, 20.479], [3.543, 0.397, 24.586], [6.072, 9.15, 20.405], [9.35, 3.464, 17.378], [9.581, 0.881, 17.677], [7.183, 0.45, 21.013], [7.357, 0.402, 23.063], [1.165, 2.438, 18.455], [8.468, 5.652, 22.777], [5.982, 7.395, 24.525], [8.362, 0.606, 19.291], [7.354, 3.902, 23.058], [4.368, 8.579, 15.672], [4.689, 2.149, 24.162], [1.834, 8.883, 18.714], [5.943, 2.155, 22.579], [6.623, 3.619, 15.718], [0.733, 7.401, 24.539], [5.943, 9.145, 22.573], [2.105, 3.899, 23.057], [2.106, 0.398, 23.059], [2.245, 8.804, 12.248], [3.681, 10.36, 15.304], [3.289, 0.579, 17.966], [1.062, 6.76, 13.006], [0.523, 1.958, 15.819], [8.404, 1.105, 14.138], [9.058, 3.747, 14.646], [6.002, 6.703, 15.844], [4.051, 3.431, 17.42], [2.129, 0.826, 13.249], [5.923, 1.37, 14.382], [1.557, 5.752, 18.841], [8.472, 7.196, 18.118], [4.704, 4.492, 12.336], [7.38, 9.404, 18.87], [9.835, 9.952, 15.525]]}, "structure_after_r2SCAN": {"cell_angstrom": [10.5, 10.5, 30.0], "elements": "Si O O O O O O Si O Si O O Si O Si Si O O O O O O O Si O Si Si Si O Si O O Si O Si O O O Si Si O O O O O O Si Si O O O O O O Si Si O O O O O Si Si O O O O Si O Si O Si Hf O O Hf O O Hf Hf Hf O O Hf O O Hf O O O O O O Hf Hf O O Hf O O O O O O O O Hf O O Hf O O Hf Hf O O Hf O O O O O O Hf O Hf O O O Hf O O O Hf Hf Hf Hf O O O O O Hf Hf O O Ba Ba O O Ba O O Ba Ba O Ba Ba O Ba", "tags": "1110101010101110100110010101011000111110100101100001110011010011010000012111122211122211212122121112111211122212212212112221211112122121212122221111111111111111", "positions_angstrom": [[6.636, 7.552, 14.826], [3.74, 7.726, 10.299], [0.838, 5.375, 14.89], [4.388, 4.452, 6.294], [3.539, 4.754, 14.711], [7.135, 4.186, 6.226], [4.337, 1.462, 12.156], [8.097, 5.47, 6.602], [7.219, 3.2, 12.454], [2.338, 1.19, 6.038], [5.942, 1.224, 10.027], [5.652, 2.505, 7.671], [5.247, 7.25, 9.912], [5.269, 5.811, 10.564], [9.962, 1.984, 17.037], [0.326, 8.301, 8.663], [10.214, 10.039, 12.893], [5.387, 7.601, 8.271], [7.51, 8.94, 7.205], [8.571, 1.141, 11.338], [2.642, 7.24, 14.668], [2.685, 3.723, 8.006], [7.8, 0.941, 7.795], [0.577, 3.989, 10.843], [9.202, 10.196, 5.649], [8.233, 2.739, 11.316], [0.176, 9.542, 5.981], [2.335, 5.719, 15.291], [9.549, 5.746, 5.901], [4.4, 1.11, 10.597], [8.886, 7.344, 11.883], [5.148, 8.707, 6.009], [6.307, 1.23, 8.443], [0.181, 9.492, 7.595], [2.81, 8.981, 10.629], [6.622, 7.158, 13.226], [9.483, 7.887, 9.504], [6.435, 8.136, 10.705], [7.403, 4.734, 9.272], [5.132, 10.328, 6.266], [8.128, 7.567, 15.416], [1.743, 5.409, 6.066], [5.978, 4.854, 8.508], [-0.023, 5.557, 10.45], [0.517, 6.892, 7.873], [3.487, 2.193, 9.793], [7.35, 8.016, 12.034], [0.481, 6.482, 6.299], [0.49, 7.967, 5.513], [2.345, 2.781, 5.58], [3.814, 0.568, 5.72], [7.82, 5.761, 10.432], [1.459, 8.713, 9.722], [1.772, 4.278, 11.842], [2.765, 4.144, 6.436], [6.256, 7.944, 6.941], [9.738, 3.403, 11.628], [7.606, 9.522, 12.572], [8.501, 5.274, 8.177], [7.754, 3.238, 9.809], [6.557, 0.323, 5.603], [7.849, 10.387, 6.534], [8.765, 0.201, 12.664], [3.642, -0.233, 10.151], [1.267, 0.123, 5.408], [0.958, 2.868, 9.666], [5.297, 0.058, 7.891], [2.272, 2.344, 8.751], [1.971, 1.234, 7.622], [5.749, 4.013, 7.117], [7.004, 6.656, 6.322], [9.199, 6.589, 10.435], [9.337, 1.898, 23.88], [3.333, 2.465, 19.688], [4.263, -0.06, 19.774], [-0.121, 5.608, 20.182], [6.54, 7.081, 20.631], [2.939, 3.647, 24.307], [1.497, 7.146, 22.785], [4.088, 5.395, 23.873], [2.317, 3.81, 18.595], [1.452, 7.136, 20.649], [8.684, 4.914, 19.428], [9.335, 5.398, 23.889], [5.337, 5.396, 22.288], [5.379, 0.145, 24.254], [0.033, 1.745, 20.238], [8.641, 2.206, 19.731], [8.187, 7.149, 24.316], [4.203, 7.431, 19.764], [8.191, 0.154, 24.315], [1.323, 0.208, 20.647], [8.188, 3.646, 24.31], [4.086, 8.893, 23.879], [0.29, 8.858, 20.153], [0.087, 8.891, 22.304], [5.876, 9.004, 14.974], [4.864, 4.603, 16.297], [6.306, 1.795, 18.551], [0.13, 3.649, 24.253], [3.433, 5.184, 19.467], [3.652, 8.409, 17.39], [6.031, 5.019, 18.227], [2.615, 8.894, 22.491], [9.425, -0.155, 19.984], [9.475, 7.402, 19.882], [2.559, 7.073, 18.581], [7.866, 1.899, 22.491], [0.131, 0.148, 24.253], [6.752, 7.148, 22.782], [2.838, 5.858, 16.876], [2.939, 7.146, 24.306], [9.338, 8.897, 23.89], [5.272, 5.554, 20.134], [7.865, 8.9, 22.504], [2.611, 5.396, 22.49], [7.522, 3.537, 18.668], [0.094, 1.897, 22.298], [0.936, 3.627, 20.555], [6.222, 3.668, 20.538], [0.085, 5.4, 22.302], [2.618, 1.895, 22.497], [5.38, 3.652, 24.254], [5.058, 1.745, 20.197], [2.94, 0.144, 24.31], [5.484, 8.918, 20.129], [8.864, 3.209, 17.105], [9.062, 0.628, 17.371], [6.63, 0.209, 20.726], [6.753, 0.149, 22.787], [0.621, 2.193, 18.257], [7.864, 5.399, 22.5], [5.379, 7.142, 24.249], [7.791, 0.359, 18.976], [6.75, 3.649, 22.782], [3.964, 8.496, 15.497], [4.086, 1.896, 23.886], [1.21, 8.626, 18.404], [5.34, 1.902, 22.303], [6.192, 3.526, 15.507], [0.129, 7.148, 24.263], [5.34, 8.892, 22.296], [1.501, 3.646, 22.781], [1.502, 0.145, 22.783], [2.403, 9.096, 12.161], [3.264, 10.273, 15.213], [2.726, 0.392, 17.744], [1.081, 6.959, 12.61], [0.24, 1.758, 15.668], [8.397, 0.995, 14.032], [8.941, 3.769, 14.439], [5.592, 6.585, 15.661], [3.548, 3.272, 17.148], [1.893, 0.94, 13.239], [5.882, 1.159, 14.258], [0.988, 5.497, 18.561], [7.88, 6.982, 17.936], [4.542, 4.282, 12.2], [6.776, 9.178, 18.589], [9.781, 9.579, 15.387]]}, "run_times": ["melt and quench of 2 cells with the learned potential PET-MAD, 64 runs (160 atoms): 2,282 to 7,462 s each on 4 vCPUs (AMD EPYC, Intel Xeon).", "r²SCAN relaxation, 126 runs (160 atoms): 100 to 864 s each on 16 vCPUs (AMD EPYC, Intel Xeon).", "HSE06 single point, 4 runs (160 atoms): 441 to 710 s each on 16 vCPUs (AMD EPYC, Intel Xeon)."]}